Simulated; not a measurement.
{"formula": "Y3HfPd12", "space_group": "P4/mmm", "property": "orbital make-up of the electronic states", "method": {"name": "r²SCAN, with Löwdin's projections of the states", "program": "our DFT code", "known_error": "In our tests on 61 crystals, our DFT code and VASP agreed within 0.05 eV on a centre and 1 point on a share nine times in ten, but another choice of orbitals often changes a share by 10 to 60% of itself, and typically moves a centre by 0.1 eV, or by 0.3 for an early metal's d and 0.7 for a metal's p."}, "notes": ["Our DFT code projects the states on free atoms' orbitals, made orthogonal by Löwdin's method, and our own script averages over energy, so counts and shares are approximate.", "A shell's centre is the mean energy of the middle 80% of its filled states, over all its element's atoms, and its marks are the means around their 10% and 90% points. Its count includes its share of the bonds, so a formally empty shell has one too.", "Energies are from the Fermi level, and states are counted down to −12 eV, or −17 for Y 4d and Hf 5d. A shell may have gaps between its marks, so its centre is a mean and needn't be a level. Weight in a distant band can pull a mark far out, and the centre too.", "Densities of states are of both spins, and are converged to about 5%, except beside narrow peaks and in dips. Those at the Fermi level are averaged over about 0.1 eV, so beside a steep edge they take in its tail.", "The d shell of Y is wide enough to take in part of the neighbours' states, so its weight in the filled states and at the Fermi level can be too high.", "These states are calculated without spin–orbit coupling, which would split Hf 5d."], "caution": "Some of these results are doubtful; see the notes after them.", "structure": {"cell": {"a": 4.063, "c": 16.28}, "sites": [["Y", "1a", 0, 0, 0], ["Y", "2g", 0, 0, 0.2523], ["Hf", "1b", 0, 0, 0.5], ["Pd", "1c", 0.5, 0.5, 0], ["Pd", "1d", 0.5, 0.5, 0.5], ["Pd", "2h", 0.5, 0.5, 0.2548], ["Pd", "4i", 0, 0.5, 0.1271], ["Pd", "4i", 0, 0.5, 0.3827]], "relaxed_in": "r²SCAN", "starting_structure": "a calculated one from the Alexandria database"}, "values": {"filled_shells": {"Y 4d": {"electrons_per_atom": 2.0, "centre_eV": -2.79, "lower_mark_eV": -4.5, "upper_mark_eV": -0.5}, "Hf 5d": {"electrons_per_atom": 2.7, "centre_eV": -3.2, "lower_mark_eV": -4.9, "upper_mark_eV": -0.7}, "Pd 4d": {"electrons_per_atom": 9.3, "centre_eV": -2.74, "lower_mark_eV": -4.3, "upper_mark_eV": -1.1}}, "states_at_the_fermi_level_per_eV_per_atom": 0.25, "mean_states_per_eV_per_atom_in_ranges_from_the_fermi_level": {"−1.5 to 0 eV": 0.92, "−0.3 to 0 eV": 0.41, "0 to 0.3 eV": 0.21, "0 to 1.5 eV": 0.12}, "shares_at_the_fermi_level_percent": {"Pd 4d": 25, "Y 4d": 24, "Hf 5d": 9, "the rest": 42}, "states_at_the_fermi_level_per_eV_per_atom_of_its_element": {"Y 4d": 0.32, "Hf 5d": 0.37, "Pd 4d": 0.083}}, "ground_state": {"method": "r²SCAN", "program": "our DFT code", "energy_above_hull_meV_per_atom": 1, "magnetic_order": "none"}, "notes_on_the_results": {"notes": ["Within 1.5 eV of the Fermi level the density of states, per eV and atom and averaged over about 0.1 eV, is highest (1.47) at the lower end of that range. Within 1.5 eV of the Fermi level it is lowest (0.051) at +1.25 eV.", "The rest of the states lies in shells that aren't named, such as most elements' outer s, or in no orbital, as between the atoms. At the Fermi level it is so large that the named shells are a poor description. Most metals' empty p shells aren't projected on, so their neighbours' counts and shares take in part of that weight."]}, "run_times": {"this_property": ["Our DFT code, r²SCAN single point with density of states (16 atoms, 243 k-points, 1,024-point k-mesh for the density of states): 30 s on 16 vCPUs (AMD EPYC)."]}}